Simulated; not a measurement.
{"material": "amorphous SiO₂/largely crystalline HfO₂ with an oxide layer of 50% Ba and 50% In, at 3.6×10¹⁴ cations/cm²", "family": "thinner and thicker dipole layers between amorphous silica and largely crystalline hafnia", "design": {"dopant": "Ba", "codopant": "In", "share": 50, "cations": 4}, "added_cations_1e14_per_cm2": {"Ba": 1.81, "In": 1.81}, "method": "Learned potentials made this structure. NEP89 quenched the two films, and PET-MAD relaxed them, and then, with every mass set to 25 u, melted the middle of the stack at 5000 K, held it at 3200 K for 4.5 ps, cooled it to 1400 K in 9 ps and then to 100 K, and relaxed it. r²SCAN at 500 eV (PAW, Γ point, dipole correction) then relaxed it for up to 12 steps, towards 0.12 eV/Å. Atoms tagged 0 stayed where the potentials put them, and those tagged 2 moved as one body. The undoped stacks' and crystalline oxides' values were calculated beforehand in the DFT code, with the same PAW files. A threshold shift is the vacuum step of a blank, which is the same stack with a layer of HfO₂, less this stack's. The blank's layer has as many cations as this one. What HSE06 adds to the blank is taken from a blank with eight. No cell was tested for whether bonds still join the silica to the hafnia.", "check_against_measurements": "At this dose the method failed its check. With La, Al and Y, mean shifts from the blank were 0.165 V off, where predicting no shift gives 0.166, though the three came out in the measured order. From the stack with no layer, which wasn't the check's zero, they were 0.05 V off. The measured values were interpolated or scaled from other doses, and the other elements and quantities are unchecked at this one. No measured shift was compared for Ba. No measured shift was compared for In.", "limits": "There is no silicon channel, gate metal or fixed charge, and the layer was put at the interface by hand. The potentials have no explicit long-range electrostatics. PET-MAD's energies favour large dipoles more than r²SCAN's do, so it probably exaggerates differences between layers. The slab's free faces can set its gap. The melt's height is fixed by an assumed volume for each oxide, which the added thickness mostly repeats.", "note": "This is one small glass. Its step scatters from glass to glass by 0.6 to 1.2 V, depending on the layer, so only the mean of many is a prediction. A state's shares are as the DFT code divides it among the atoms, and another division would give other shares.", "zero_of_the_shifts": "The blank only adds HfO₂ to HfO₂, which should shift nothing, yet its vacuum step lies 0.21 ± 0.05 V from that of the stack with no layer, for an unknown cause. So the zero of these shifts is unsure by about that much, and those from the blank were mostly more negative than the measured ones.", "threshold_shift_of_all_cells_V": {"mean": -0.468, "standard_error": 0.082, "cells": 128, "mean_from_the_stack_with_no_layer": -0.255}, "r2SCAN": {"vacuum_step_hafnia_less_silica_eV": -1.599, "slab_gap_eV": 2.582, "highest_filled_state_shares": {"O": 0.95, "Si": 0.04, "Hf": 0.0, "In": 0.0, "Ba": 0.01}, "lowest_empty_state_shares": {"O": 0.51, "Si": 0.05, "Hf": 0.02, "In": 0.42, "Ba": 0.01}, "threshold_shift_V": 0.612, "largest_force_left_eV_per_angstrom": 0.085, "dopants": {"Ba": {"effective_coordination_number": 5.89, "oxygen_bond_angstrom": 2.652, "share_of_its_oxygens_on_Si": 0.64, "share_of_its_oxygens_on_Hf": 0.43}, "In": {"effective_coordination_number": 3.96, "oxygen_bond_angstrom": 2.073, "share_of_its_oxygens_on_Si": 0.75, "share_of_its_oxygens_on_Hf": 0.38}}, "Si_O_Si_bridges": 41, "oxygens_on_one_Si": 14, "O_O_bonds": 0}, "structure_from_the_learned_potentials": {"cell_angstrom": [10.5, 10.5, 28.0], "elements": "O O Si O O O O O O Si Si O Si Si Si O O O Si O O O Si O O O Si Si O O Si O O O Si O Si O O Si O O O O O Si O Si O Si Si O O Si Si Si O O O O O Si O O O O Si Si O O O O Hf Hf O Hf O O Hf O Hf O O Hf Hf O Hf O Hf O O O O O O Hf O O O O O Hf O Hf O O Hf Hf O O Hf O O O O O O O O O Hf O O O O Hf O O Hf Hf Hf O O Hf O Hf Hf O O O O O Hf O O O O In Ba Ba O In O", "tags": "100001000111110101000100000111101001000111011101100111001001000100101010111212121111222121222211111122111121212122212122121122121111222222221122111111111", "positions_angstrom": [[5.354, 4.136, 10.186], [2.27, 1.735, 8.433], [4.449, 5.534, 6.235], [8.019, 7.15, 5.242], [8.524, 3.012, 6.467], [10.249, 7.073, 10.187], [5.318, 6.712, 5.494], [0.569, 9.319, 8.683], [6.514, 10.289, 7.733], [2.808, 0.794, 9.699], [4.823, 6.037, 15.252], [6.051, 8.353, 9.9], [9.148, 1.557, 12.12], [1.478, 0.159, 12.699], [6.81, 8.898, 8.55], [8.435, 2.364, 13.306], [5.598, 1.404, 5.87], [8.327, 9.114, 9.177], [6.651, 0.181, 6.135], [6.735, 7.722, 7.44], [9.37, 0.597, 7.886], [2.284, 0.875, 13.93], [8.494, 4.187, 7.58], [1.124, 5.967, 8.358], [9.398, 8.479, 6.933], [2.342, 7.92, 7.211], [1.857, 1.486, 6.845], [9.783, 3.854, 10.235], [4.012, 1.741, 10.336], [4.89, 4.927, 14.141], [8.368, 3.463, 14.516], [7.057, 4.287, 8.28], [3.354, 4.24, 11.64], [2.818, 5.676, 6.141], [5.484, 4.293, 8.625], [2.54, 6.165, 13.158], [4.62, 2.615, 6.368], [8.17, 0.663, 5.698], [8.886, 5.684, 7.163], [5.989, 7.679, 11.441], [1.318, 9.075, 12.898], [7.361, 6.836, 11.866], [1.88, 10.378, 6.613], [4.736, 6.677, 11.623], [9.77, 2.382, 10.896], [0.954, 6.108, 9.946], [4.791, 5.529, 7.83], [3.274, 5.911, 11.777], [9.796, 6.623, 12.862], [1.972, 9.331, 7.846], [1.638, 6.504, 6.892], [8.675, 4.719, 11.087], [10.409, 0.704, 12.704], [8.546, 5.744, 12.366], [9.27, 1.555, 6.563], [6.573, 7.714, 5.82], [2.419, 6.507, 10.538], [0.367, 1.914, 6.286], [4.869, 4.063, 5.635], [7.984, 0.559, 11.582], [4.868, 2.918, 7.969], [9.285, 6.987, 6.281], [3.149, 9.836, 8.838], [8.192, 4.863, 13.702], [9.59, 3.572, 8.608], [6.321, 9.27, 5.348], [4.418, 3.175, 11.086], [9.541, 9.507, 8.189], [2.001, 0.443, 11.105], [3.066, 2.214, 6.048], [0.699, 4.563, 10.468], [0.346, 6.641, 5.89], [4.909, 4.168, 18.69], [8.324, 4.317, 18.7], [10.086, 0.605, 19.066], [3.088, 0.703, 21.22], [3.964, 2.764, 15.736], [8.338, 9.795, 20.742], [4.608, 9.842, 18.507], [6.586, 7.39, 22.755], [1.483, 4.097, 18.502], [6.178, 6.946, 15.361], [10.0, 5.701, 19.142], [5.32, 2.955, 14.395], [10.087, 5.951, 21.232], [3.084, 4.577, 22.705], [8.341, 3.286, 22.328], [5.951, 8.989, 12.419], [4.839, 8.538, 22.326], [6.526, 10.488, 18.905], [1.339, 7.067, 20.939], [4.836, 1.822, 20.935], [4.838, 7.069, 20.937], [3.086, 9.827, 22.688], [9.57, 3.087, 15.522], [8.46, 9.867, 18.526], [1.5, 2.715, 16.907], [5.135, 7.99, 17.841], [0.165, 7.518, 15.68], [10.259, 8.56, 18.522], [10.086, 7.389, 22.754], [3.088, 5.95, 21.232], [3.018, 0.451, 19.151], [10.124, 1.812, 16.963], [8.587, 0.456, 16.879], [9.991, 3.194, 18.439], [6.587, 5.953, 21.229], [2.74, 1.26, 15.897], [10.092, 2.136, 22.748], [4.174, 0.062, 16.69], [8.338, 8.541, 22.326], [6.993, 3.258, 15.337], [8.343, 4.545, 20.749], [1.342, 1.821, 20.93], [1.333, 9.792, 20.741], [6.656, 3.215, 18.546], [6.59, 9.833, 22.698], [2.692, 8.548, 18.277], [4.843, 9.794, 20.742], [10.092, 4.579, 22.706], [1.284, 9.922, 18.614], [3.088, 2.133, 22.755], [6.58, 5.743, 19.105], [8.391, 5.576, 17.094], [4.833, 4.543, 20.749], [4.837, 3.286, 22.33], [3.522, 6.968, 15.493], [6.588, 4.58, 22.7], [3.177, 6.852, 17.473], [6.672, 6.742, 17.329], [10.022, 6.901, 17.392], [3.298, 5.7, 19.11], [8.336, 7.07, 20.937], [10.09, 0.702, 21.222], [6.588, 2.139, 22.751], [1.338, 8.536, 22.326], [6.588, 0.704, 21.223], [3.09, 7.387, 22.758], [10.087, 9.831, 22.697], [8.339, 1.821, 20.935], [8.016, 8.191, 17.436], [3.244, 3.189, 18.732], [1.34, 3.285, 22.328], [1.338, 4.541, 20.746], [4.896, 5.397, 16.91], [1.069, 0.262, 16.775], [5.348, 2.596, 12.279], [6.043, 0.548, 12.226], [9.444, 8.787, 11.577], [6.557, 9.624, 15.397], [5.597, 0.931, 14.161], [1.048, 7.243, 13.899], [1.401, 5.782, 17.344]]}, "structure_after_r2SCAN": {"cell_angstrom": [10.5, 10.5, 28.0], "elements": "O O Si O O O O O O Si Si O Si Si Si O O O Si O O O Si O O O Si Si O O Si O O O Si O Si O O Si O O O O O Si O Si O Si Si O O Si Si Si O O O O O Si O O O O Si Si O O O O Hf Hf O Hf O O Hf O Hf O O Hf Hf O Hf O Hf O O O O O O Hf O O O O O Hf O Hf O O Hf Hf O O Hf O O O O O O O O O Hf O O O O Hf O O Hf Hf Hf O O Hf O Hf Hf O O O O O Hf O O O O In Ba Ba O In O", "tags": "100001000111110101000100000111101001000111011101100111001001000100101010111212121111222121222211111122111121212122212122121122121111222222221122111111111", "positions_angstrom": [[5.386, 4.116, 10.184], [2.27, 1.735, 8.433], [4.449, 5.534, 6.235], [8.019, 7.15, 5.242], [8.524, 3.012, 6.467], [10.333, 7.164, 10.238], [5.318, 6.712, 5.494], [0.569, 9.319, 8.683], [6.514, 10.289, 7.733], [2.796, 0.777, 9.684], [4.366, 5.785, 15.03], [6.023, 8.334, 9.876], [9.036, 1.491, 11.96], [1.349, 0.111, 12.603], [6.81, 8.898, 8.55], [8.203, 2.201, 13.138], [5.598, 1.404, 5.87], [8.326, 9.089, 9.164], [6.651, 0.181, 6.135], [6.735, 7.722, 7.44], [9.37, 0.597, 7.886], [2.093, 0.88, 13.845], [8.494, 4.187, 7.58], [1.124, 5.967, 8.358], [9.398, 8.479, 6.933], [2.342, 7.92, 7.211], [1.857, 1.486, 6.845], [9.777, 3.874, 10.22], [4.041, 1.67, 10.338], [4.394, 4.608, 13.99], [8.12, 3.292, 14.348], [7.057, 4.287, 8.28], [3.283, 4.187, 11.473], [2.818, 5.676, 6.141], [5.484, 4.293, 8.625], [2.34, 6.051, 12.942], [4.62, 2.615, 6.368], [8.17, 0.663, 5.698], [8.886, 5.684, 7.163], [5.93, 7.64, 11.408], [1.239, 9.028, 12.849], [7.273, 6.768, 11.827], [1.88, 10.378, 6.613], [4.682, 6.644, 11.648], [9.789, 2.414, 10.902], [0.974, 6.144, 9.936], [4.791, 5.529, 7.83], [3.229, 5.849, 11.656], [9.665, 6.523, 12.881], [1.972, 9.331, 7.846], [1.638, 6.504, 6.892], [8.618, 4.714, 11.005], [10.252, 0.591, 12.58], [8.434, 5.664, 12.326], [9.27, 1.555, 6.563], [6.573, 7.714, 5.82], [2.495, 6.503, 10.383], [0.367, 1.914, 6.286], [4.869, 4.063, 5.635], [7.89, 0.549, 11.296], [4.868, 2.918, 7.969], [9.285, 6.987, 6.281], [3.149, 9.836, 8.838], [8.018, 4.725, 13.599], [9.59, 3.572, 8.608], [6.321, 9.27, 5.348], [4.42, 3.151, 11.047], [9.541, 9.507, 8.189], [1.934, 0.448, 11.057], [3.066, 2.214, 6.048], [0.667, 4.619, 10.478], [0.346, 6.641, 5.89], [4.442, 3.818, 18.387], [7.881, 4.017, 18.427], [9.694, 0.305, 18.795], [2.673, 0.388, 20.95], [3.831, 2.492, 15.924], [7.923, 9.48, 20.471], [4.208, 9.514, 18.284], [6.172, 7.075, 22.484], [1.031, 3.839, 18.304], [5.744, 6.65, 15.097], [9.608, 5.4, 18.871], [5.017, 2.723, 14.388], [9.672, 5.636, 20.961], [2.669, 4.262, 22.435], [7.926, 2.971, 22.058], [5.933, 8.967, 12.364], [4.424, 8.223, 22.055], [6.129, 10.175, 18.65], [0.924, 6.752, 20.669], [4.421, 1.506, 20.664], [4.423, 6.754, 20.666], [2.671, 9.512, 22.418], [9.289, 2.859, 15.363], [8.058, 9.577, 18.237], [1.132, 2.484, 16.712], [4.746, 7.692, 17.595], [-0.024, 7.4, 15.578], [9.835, 8.261, 18.29], [9.671, 7.074, 22.484], [2.673, 5.635, 20.961], [2.604, 0.158, 18.878], [9.774, 1.512, 16.757], [8.223, 0.178, 16.607], [9.56, 2.894, 18.222], [6.172, 5.638, 20.958], [2.44, 1.086, 15.831], [9.677, 1.821, 22.478], [3.807, -0.267, 16.471], [7.923, 8.226, 22.056], [6.736, 3.105, 15.164], [7.928, 4.23, 20.478], [0.927, 1.506, 20.659], [0.918, 9.478, 20.471], [6.228, 2.911, 18.288], [6.175, 9.518, 22.427], [2.313, 8.236, 18.124], [4.428, 9.479, 20.472], [9.678, 4.264, 22.436], [0.885, 9.601, 18.361], [2.673, 1.818, 22.484], [6.169, 5.432, 18.824], [7.996, 5.295, 16.826], [4.418, 4.228, 20.479], [4.422, 2.971, 22.06], [3.092, 6.767, 15.277], [6.173, 4.265, 22.429], [2.745, 6.568, 17.256], [6.269, 6.443, 17.061], [9.626, 6.624, 17.135], [2.88, 5.382, 18.847], [7.921, 6.755, 20.667], [9.675, 0.387, 20.951], [6.173, 1.824, 22.48], [0.923, 8.222, 22.056], [6.173, 0.389, 20.953], [2.675, 7.072, 22.487], [9.672, 9.516, 22.426], [7.924, 1.506, 20.665], [7.606, 7.903, 17.151], [2.772, 2.888, 18.611], [0.926, 2.97, 22.057], [0.923, 4.226, 20.476], [4.436, 5.155, 16.666], [0.749, 0.006, 16.552], [5.334, 2.613, 12.257], [5.987, 0.562, 12.066], [9.256, 8.711, 11.638], [6.036, 9.332, 15.158], [5.239, 0.765, 13.953], [0.973, 7.167, 13.833], [0.986, 5.489, 17.104]]}, "run_times": ["melt and quench of 2 cells with the learned potential PET-MAD, 64 runs (153 atoms): 2,117 to 4,718 s each on 4 vCPUs (AMD EPYC, Intel Xeon).", "r²SCAN relaxation, 128 runs (153 atoms): 93 to 873 s each on 16 vCPUs (AMD EPYC, Intel Xeon).", "HSE06 single point, 4 runs (153 atoms): 339 to 853 s each on 16 vCPUs (AMD EPYC, Intel Xeon)."]}